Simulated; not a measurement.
{"reaction": "SiF4(NCMe) → SiF4 + MeCN", "what": "Loss of NCMe from (acetonitrile)tetrafluorosilicon as a neutral molecule, in the gas", "ligands": {"NCMe": "acetonitrile"}, "about": "Each species is calculated as one uncharged molecule in vacuum, in its lowest form found, whatever its form in a real solid, liquid or vapour. Molecules are chosen to fill series, and some have never been made.", "series": ["Loss of NCMe from MF4(NCMe) as a neutral molecule, in the gas", "Loss of L from SiF4L as a neutral molecule, in the gas"], "method": {"program": "The DFT code, in Gaussian basis sets, with all electrons and scalar relativity (X2C).", "structures": "Shapes, conformers and spins were searched with the learned potential OrbMol-v2. The lowest few of each spin were then relaxed in PBE0-D3(BJ), which also gave the harmonic vibrations. That used x2c-TZVPPall on C and H, and the energies' basis on other atoms.", "energies": "Single points on those structures, each with a search for lower electronic states, in x2c-TZVPPall (quadruple zeta from K on) with added diffuse functions, and with no counterpoise correction. Open shells are unrestricted, and so is a singlet where that lowers it. Each species has the spin that is lowest in ωB97M-V, which is the main method. ωB97M(2) is a double hybrid.", "CCSD(T)": "On restricted Hartree–Fock orbitals, in x2c-TZVPPall, plus MP2's change on going to x2c-QZVPPall with added diffuse functions. Hf to Hg instead have cc-pwCVTZ-PP and cc-pwCVQZ-PP, with core potentials. The valence is correlated, with any shells just under it, and the rest is frozen. It isn't extrapolated to a complete basis.", "thermal_terms": "An ideal gas at 1 bar, of rigid rotors with PBE0-D3(BJ)'s unscaled harmonic vibrations. The entropy of modes under about 100 cm⁻¹ is damped by Grimme's formula. Only one conformer counts, so entropies and free energies of floppy molecules are rough. All the methods share these terms, and the spin–orbit shift.", "charges_and_bond_orders": "Intrinsic charges and spin populations come from the DFT code's own form of intrinsic atomic orbitals, and bond orders are Wiberg–Mayer indices in similar orbitals.", "spin_orbit_coupling": "Only degenerate radicals' first-order lowering is counted, from their PBE0 orbitals, or for a free atom from the DFT code's built-in PBE atom."}, "check_against_measurements": "This reaction counts as unchecked, as the check had too few cases like it. On 25 measured binding enthalpies of neutral ligands (mostly CO on transition metals, and amines and ethers on group 13), ωB97M-V is off by a mean of 13 kJ/mol (12%), and misses the marks that were set beforehand.", "check_of_the_search": "Of 139 random reactions that were searched again, with 2.5 times the effort and other random starts, 0 of 263 species and 2 of 32 saddles came out over 4 kJ/mol lower. The largest fall in a barrier was 41 kJ/mol (13%). The reaction enthalpies moved by a mean of 0.1 kJ/mol (0.04%). That leaves out 1 whose repeat hadn't ended.", "products_less_reactants": {"enthalpy_at_298_K_kJ_per_mol": {"ωB97M-V": 12.6, "PBE0-D3(BJ)": 11.0, "r²SCAN-D4": 12.4, "ωB97M(2)": 11.1, "CCSD(T)": 10.5}, "agreement": "The 5 values agree on its sign. They span 2 kJ/mol, or 16% of ωB97M-V's.", "its_parts_kJ_per_mol": {"ωB97M-V electronic energy": 17.6, "spin–orbit shift": 0.0, "PBE0-D3(BJ) zero-point energy": -2.0, "heating to 298 K": -3.0}, "PBE0-D3(BJ)_entropy_at_298_K_J_per_mol_K": 104, "ωB97M-V_Gibbs_energy_at_1_bar_kJ_per_mol": {"298 K": -19, "500 K": -44, "700 K": -69}, "D3(BJ)_dispersion's_part_of_PBE0's_value_kJ_per_mol": 4.5}, "the_broken_bond_in_PBE0-D3(BJ)": {"ligand": "NCMe", "binds": "not bonded to the centre", "distances_Å": {"Si–N": 2.955}, "bond_order": 0.06, "ligand's_intrinsic_charge_e": 0.04, "ligand's_Bader_charge_e": 0.02, "electronic_energy_to_part_the_unrelaxed_fragments_kJ_per_mol": 20, "their_relaxation_afterwards_kJ_per_mol": {"the rest": -4, "the ligand": 0}}, "ceilings_on_the_rate": {"method": "A rough ceiling, as no path was searched: the equilibrium constant, times the rate at which the two products would rejoin if every collision of hard spheres 5 Å across did so, and at most kT/h. A barrier to rejoining, a change of spin or the need to line up makes the real rate lower, perhaps by powers of ten. It's the forward rate alone, in the high-pressure limit, so a small molecule at a reactor's pressure can be far slower, and a surface far faster. The rates aren't checked against measurements, and an error of 10 kJ/mol changes one 8-fold at 300 °C. The methods share their entropies, whose error can be tenfold too, and isn't in the spread.", "200 °C": "In every method it's at the cap that kT/h sets, 10^13.0 per s, so the energies don't limit it.", "300 °C": "In every method it's at the cap that kT/h sets, 10^13.1 per s, so the energies don't limit it.", "400 °C": "In every method it's at the cap that kT/h sets, 10^13.1 per s, so the energies don't limit it."}, "species": [{"species": "SiF4(NCMe)", "name": "(acetonitrile)tetrafluorosilicon", "formula": "C2H3F4NSi", "spin": "singlet", "starts_relaxed": {"by the learned potential": 48, "by DFT, until clearly higher": 3}, "in_PBE0-D3(BJ)": {"bonds_to_the_centre": [{"ligand": "F", "count": 3, "distances_Å": {"Si–F": 1.562}, "bond_order": 0.7, "relaxed_force_constant_N_per_m": 617, "ligand's_intrinsic_charge_e": -0.54}, {"ligand": "F", "count": 1, "distances_Å": {"Si–F": 1.572}, "bond_order": 0.68, "relaxed_force_constant_N_per_m": 584, "ligand's_intrinsic_charge_e": -0.55}, {"ligand": "NCMe", "count": 1, "binds": "not bonded to the centre", "distances_Å": {"Si–N": 2.955}, "bond_order": 0.06, "ligand's_intrinsic_charge_e": 0.04}], "angles_degrees": {"F–Si–F": [107, 112]}, "centre's_charge_e": {"intrinsic": 2.15, "Bader": 3.35}, "dipole_moment_D": 5.39, "highest_filled_level_eV": -9.88, "orbital_gap_eV": 9.37, "zero_point_energy_kJ_per_mol": 154.3, "entropy_at_298_K_J_per_mol_K": 422, "strongest_harmonic_infrared_bands_[cm⁻¹,km/mol]": [[367, 88], [382, 73], [980, 305], [1031, 427], [1464, 24]], "atoms_Å": "Si 0.000 0.000 0.000; F 0.197 -1.107 -1.084; F -1.062 -0.407 1.070; F 1.352 0.436 0.649; F -0.570 1.262 -0.743; C 2.012 -4.450 2.635; C 1.487 -3.291 1.945; N 1.072 -2.372 1.399; H 2.214 -5.249 1.921; H 1.288 -4.807 3.368; H 2.938 -4.191 3.149"}}, {"species": "SiF4", "name": "silicon tetrafluoride", "formula": "F4Si", "spin": "singlet", "starts_relaxed": {"by the learned potential": 16, "by DFT, until clearly higher": 3}, "in_PBE0-D3(BJ)": {"bonds_to_the_centre": [{"ligand": "F", "count": 4, "distances_Å": {"Si–F": 1.561}, "bond_order": 0.7, "relaxed_force_constant_N_per_m": 631, "ligand's_intrinsic_charge_e": -0.54}], "angles_degrees": {"F–Si–F": [109]}, "centre's_charge_e": {"intrinsic": 2.17, "Bader": 3.35}, "dipole_moment_D": 0.0, "highest_filled_level_eV": -12.8, "orbital_gap_eV": 12.28, "zero_point_energy_kJ_per_mol": 33.0, "entropy_at_298_K_J_per_mol_K": 284, "strongest_harmonic_infrared_bands_[cm⁻¹,km/mol]": [[379, 132], [1026, 688]], "atoms_Å": "Si 0.000 0.000 0.000; F -0.203 -1.107 -1.082; F -1.383 0.619 0.378; F 0.654 -0.628 1.271; F 0.932 1.117 -0.567"}}, {"species": "MeCN", "name": "acetonitrile", "formula": "C2H3N", "smiles": "CC#N", "spin": "singlet"}], "notes_on_the_results": {"remarks": ["In the lowest form found, NCMe is only loosely held, over 1.3 times the sum of the covalent radii from the centre."]}, "run_times": ["search over shapes, conformers and spins, with the learned potential OrbMol-v2, 3 runs (5 to 11 atoms): 12 to 58 s each on 4 vCPUs (AMD EPYC).", "PBE0-D3(BJ) relaxations and vibrations, in the DFT code, 3 runs (5 to 11 atoms): 22 to 189 s each on 4 vCPUs (AMD EPYC).", "single points in four functionals, with PBE0's charges and bond orders, in the DFT code, 3 runs (5 to 11 atoms): 13 to 108 s each on 4 vCPUs (AMD EPYC, Intel Xeon).", "CCSD(T) in a triple-zeta basis, and MP2 in a quadruple-zeta one, in the DFT code (11 atoms): 81 s on 16 vCPUs (AMD EPYC).", "CCSD(T) in a triple-zeta basis, and MP2 in a quadruple-zeta one, in the DFT code (5 atoms): 8 s on 8 vCPUs (AMD EPYC).", "CCSD(T) in a triple-zeta basis, and MP2 in a quadruple-zeta one, in the DFT code (6 atoms): 6 s on 4 vCPUs (AMD EPYC).", "PBE0-D3(BJ) single points of the two unrelaxed fragments, in the DFT code (5 atoms): 7 s on 4 vCPUs (AMD EPYC)."]}